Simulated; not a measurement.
{"formula": "CsEu2I5", "space_group": "P2_1/c", "property": "electric field gradients and quadrupole couplings", "method": {"name": "r²SCAN+rVV10", "program": "dft", "known_error": "In our tests on 74 crystals, none a known magnet or with a U, 83 quadrupole couplings lay typically 10% from the measured ones, but small ones can be far off, and in four salts with nearly degenerate d orbitals Fe's Mössbauer splittings were mostly 1.6 to 3 times too large."}, "notes": ["The gradients are for atoms at rest. Vzz is the tensor's principal value of largest size. A coupling is the size of eQVzz/h, for the isotope's tabulated quadrupole moment Q (Stone, IAEA, INDC(NDS)-0833, 2021). A site's number counts its element's sites in the structure's order.", "Spin–orbit coupling is left out, which can move the gradients at and beside Eu and I. In our tests it moved some heavy elements' by next to nothing, and Bi's in Bi₂Se₃ by over half.", "We haven't compared a gradient at Eu with measurement, so the known error doesn't cover it.", "The gradients are those of the magnetic state, whose order, uneven filling of the orbitals or slight distortion can give a site a gradient or an asymmetry that the structure's symmetry forbids. Where it makes a site's atoms differ, the largest is given. An NQR line leaves out the hyperfine field of that order, which would split it.", "The remaining notes are on the crystal's structure and ground state.", "r²SCAN can make the volume of a compound of divalent Eu 5% too small.", "r²SCAN puts europium's filled 4f states too high, so the real gap may be much wider than r²SCAN's.", "With spin–orbit coupling a gap in r²SCAN+rVV10 is usually too narrow, so it needn't be nearer the real one than the gap without.", "r²SCAN+rVV10 can choose the wrong magnetic order, or give one to a crystal that really has none."], "caution": "Some of these results are doubtful; see the notes after them.", "structure": {"cell": {"a": 10.152, "b": 9.023, "c": 14.123, "beta": 90.41}, "sites": [["Cs", "4e", 0.0071, 0.0612, 0.3326], ["Eu", "4e", 0.2547, 0.5761, 0.4926], ["Eu", "4e", 0.4983, 0.5328, 0.1802], ["I", "4e", 0.0398, 0.1789, 0.0728], ["I", "4e", 0.2779, 0.6842, 0.7178], ["I", "4e", 0.2863, 0.1568, 0.8142], ["I", "4e", 0.291, 0.5439, 0.9975], ["I", "4e", 0.4562, 0.1642, 0.0958]], "relaxed_in": "r²SCAN+rVV10", "starting_structure": "a calculated one from the Materials Project"}, "values": {"sites": {"Cs": {"Vzz_1e21_V_per_m2": 3.03, "asymmetry": 0.53, "isotope": "133Cs", "quadrupole_coupling_size_MHz": 0.252, "highest_NQR_line_MHz": 0.052}, "Eu1": {"Vzz_1e21_V_per_m2": 4.34, "asymmetry": 0.95, "isotope": "151Eu", "quadrupole_coupling_size_MHz": 94.7, "highest_NQR_line_MHz": 25.2}, "Eu2": {"Vzz_1e21_V_per_m2": 4.66, "asymmetry": 0.47, "isotope": "151Eu", "quadrupole_coupling_size_MHz": 102, "highest_NQR_line_MHz": 29.3}, "I1": {"Vzz_1e21_V_per_m2": 7.32, "asymmetry": 0.66, "Vzz_axis": "at 42° to its shortest bond (to Eu)", "isotope": "127I", "quadrupole_coupling_size_MHz": 122, "highest_NQR_line_MHz": 34.0}, "I2": {"Vzz_1e21_V_per_m2": -4.07, "asymmetry": 0.95, "Vzz_axis": "at 67° to its shortest bond (to Eu)", "isotope": "127I", "quadrupole_coupling_size_MHz": 67.7, "highest_NQR_line_MHz": 18.1}, "I3": {"Vzz_1e21_V_per_m2": -8.77, "asymmetry": 0.79, "Vzz_axis": "at 44° to its shortest bond (to Eu)", "isotope": "127I", "quadrupole_coupling_size_MHz": 146, "highest_NQR_line_MHz": 39.9}, "I4": {"Vzz_1e21_V_per_m2": -8.24, "asymmetry": 0.3, "Vzz_axis": "at 82° to its shortest bond (to Eu)", "isotope": "127I", "quadrupole_coupling_size_MHz": 137, "highest_NQR_line_MHz": 40.4}, "I5": {"Vzz_1e21_V_per_m2": 6.8, "asymmetry": 0.34, "Vzz_axis": "at 82° to its shortest bond (to Eu)", "isotope": "127I", "quadrupole_coupling_size_MHz": 113, "highest_NQR_line_MHz": 33.2}}}, "ground_state": {"method": "r²SCAN+rVV10", "program": "dft", "energy_above_hull_meV_per_atom": 0, "magnetic_order": "ferromagnetic", "kind_of_order_is_decided_in_this_method": false}, "notes_on_the_results": {"notes": ["By Löwdin's projections, I1's p orbital along the axis of Vzz holds 1.76 electrons, and the two across it 1.79 each on average; I3's p orbital along the axis of Vzz holds 1.81 electrons, and the two across it 1.76 each on average; I4's p orbital along the axis of Vzz holds 1.81 electrons, and the two across it 1.76 each on average. These counts move charge from anions to cations, so they compare only between sites with like neighbours, and to about 0.03 electron. In our tests an imbalance of under 0.2 electron followed the gradient poorly.", "Where the asymmetry is near 1, Vzz's sign and axis say little.", "The remaining notes are on the crystal's structure and ground state.", "The magnetic order is undecided, since the lowest states are too close to rank with confidence.", "The gap depends on the order: in r²SCAN+rVV10 and on the same k-points, another state, with opposed spins and no net moment, has a gap that is 0.06 eV wider.", "The ground state's band edges weren't searched for again with spin–orbit coupling, so its gap with that may be too wide."]}, "run_times": {"this_property": ["r²SCAN+rVV10 single point with electric field gradients (32 atoms, 36 k-points, spin-polarised): 3.2 min on 16 vCPUs (AMD EPYC).", "r²SCAN+rVV10 single point (32 atoms, 36 k-points, spin-polarised): 5.3 min on 16 vCPUs (Intel Xeon).", "Together these used 2.3 vCPU-hours."]}}